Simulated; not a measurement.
{"formula": "Ba4BiSbAt2", "space_group": "P2/m", "property": "relaxed structure and formation energy", "method": {"name": "r²SCAN+rVV10", "program": "dft", "known_error": "On compounds with a large volume per atom in our tests, it missed measured formation enthalpies by 0.06 eV per atom and volumes by 1.7% on average."}, "notes": ["A learned potential took the relaxation's first steps, and DFT finished it. No distortion of lower symmetry was looked for, except any that an order of spins or orbitals brings, so the crystal may be unstable against one.", "The values with spin–orbit coupling rest on a further run, with no atom moved. All the others leave it out. In our tests on four compounds of Pb, formation energies lay 0.12 eV per atom below measured enthalpies on average without the coupling, and 0.03 below with it.", "The hull is built from a list of measured and predicted phases of these elements, in the same method. Most of those were relaxed by a learned potential and then loosely by DFT, which in a few left the potential's cell as it was.", "A label such as Ba1 counts that element's sites, in the structure's order.", "Our list of phases has no other structure of this formula, so none was compared.", "Nearly all the compounds of At from which the hull is built are copies of like elements' compounds, so a missing competing phase is likelier than usual.", "Spin–orbit coupling, left out unless a result names it, is strong in At. In our r²SCAN tests it raised four astatides' formation energies by 0.2 eV per At atom, lowered KAtF₄'s by as much, and narrowed the astatides' gaps by up to 0.9 eV.", "Astatine has no stable isotope, so this crystal is radioactive.", "Its two gaps alone don't show whether spin–orbit coupling has inverted the bands.", "Without spin–orbit coupling, the gap in r²SCAN+rVV10 of a compound of Pb, Bi or Po can be far wider than the real one, as it is in PbTe and Bi₂Te₃.", "With spin–orbit coupling a gap in r²SCAN+rVV10 is usually too narrow, unless the bands are inverted, so it needn't be nearer the real one than the gap without."], "values": {"formation_energy_eV_per_atom": -1.533, "energy_above_hull_meV_per_atom": 0, "band_gap_eV": 1.14, "gap_is_direct": true, "least_direct_gap_eV": 1.14, "density_g_per_cm3": 5.74, "volume_Å3_per_atom": 47.05, "magnetic_order": "none", "formation_energy_with_spin_orbit_eV_per_atom": -1.474, "band_gap_with_spin_orbit_eV": 0.75, "least_direct_gap_with_spin_orbit_eV": 0.75, "dimensions_of_bonding": 3, "is_polar": false, "nearest_neighbours_Å": {"Ba–Sb": 3.43, "Ba–Bi": 3.46, "Ba–At": 3.77}, "neighbours": {"Ba1": "2 Sb at 3.44 Å, 1 Bi at 3.46 Å and 3 At (1 at 3.77 and 2 at 3.80 Å)", "Ba2": "1 Sb at 3.43 Å, 2 Bi at 3.46 Å and 3 At (2 at 3.78 and 1 at 3.80 Å)", "Bi": "6 Ba at 3.46 Å [octahedron, angles 84 to 96°]", "Sb": "6 Ba (2 at 3.43 and 4 at 3.44 Å) [octahedron, angles 84 to 96°]", "At1": "6 Ba at 3.80 Å [AtBa₆ octahedron, angles 84 to 96°]", "At2": "6 Ba (2 at 3.77 and 4 at 3.78 Å) [AtBa₆ octahedron, angles 84 to 96°]"}, "lowest_mixture_of_other_formulas": [{"formula": "Ba6Bi2SbAt3", "space_group": "C2/m", "share_of_atoms": 0.75, "formation_energy_eV_per_atom": -1.518, "structure_is_by_analogy": true}, {"formula": "Ba2SbAt", "space_group": "R-3m", "share_of_atoms": 0.25, "formation_energy_eV_per_atom": -1.576, "structure_is_by_analogy": true}], "energy_above_that_mixture_meV_per_atom": 0}, "structure": {"cell": {"a": 8.858, "b": 5.1, "c": 8.835, "beta": 109.42}, "sites": [["Ba", "2m", 0.2144, 0, 0.7359], ["Ba", "2n", 0.2156, 0.5, 0.2408], ["Bi", "1a", 0, 0, 0], ["Sb", "1f", 0, 0.5, 0.5], ["At", "1e", 0.5, 0.5, 0], ["At", "1g", 0.5, 0, 0.5]], "relaxed_in": "r²SCAN+rVV10", "before_relaxation": {"source": "a guess, made by putting other elements into another crystal's structure, with its cell estimated from like compounds, by learned potentials and a fit to DFT's volumes", "space_group": "P2/m", "cell": {"a": 8.877, "b": 5.148, "c": 8.929, "beta": 109.44}, "sites": [["Ba", "2m", 0.209, 0, 0.7334], ["Ba", "2n", 0.2116, 0.5, 0.2381], ["Bi", "1a", 0, 0, 0], ["Sb", "1f", 0, 0.5, 0.5], ["At", "1e", 0.5, 0.5, 0], ["At", "1g", 0.5, 0, 0.5]]}}, "notes_on_the_results": {"notes": ["The formation energy is relative to bcc Ba, rhombohedral Bi, rhombohedral Sb and solid At₂ (a calculated form, as the solid has never been made).", "The relaxed crystal is itself among the listed phases, one built by analogy with a form of Ba₄BiSbI₂.", "No moments survive from a start with parallel spins.", "The band gap is direct, at Γ. The conduction bands are as low at the zone-boundary point k = (0.5, 0.5, −0.5), to within 0.01 eV. Here k is in the reciprocal axes of the conventional cell."]}, "run_times": {"relaxation_and_ground_state": ["The learned potential PET-MAD, first guess at the structure, which DFT may not use (8 atoms): 7 s on 4 vCPUs (AMD EPYC).", "r²SCAN+rVV10 single point, 2 runs (8 atoms): 27 s (16 k-points) and 85 s (32 k-points, spin-polarised) on 4 vCPUs (Intel Xeon).", "r²SCAN+rVV10 relaxation, 2 runs (8 atoms): 20 s (120 k-points, 4 steps) and 45 s (32 k-points, 13 steps) on 16 vCPUs (AMD EPYC).", "r²SCAN+rVV10 single point with band energies (8 atoms, 32 k-points, bands at 46 k-points): 7 s on 16 vCPUs (AMD EPYC).", "r²SCAN+rVV10 single point with band energies (8 atoms, 32 k-points, bands at 10 k-points): 32 s on 4 vCPUs (Intel Xeon).", "r²SCAN+rVV10+SOC single point with band energies, 2 runs (8 atoms, 16 k-points): 33 s (bands at 10 k-points) and 9.5 min (with a search for the band edges over many further k-points) on 16 vCPUs.", "Together these used 3.2 vCPU-hours."]}}